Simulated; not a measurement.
{"formula": "ScMgAuSn", "space_group": "Pmmm", "property": "orbital make-up of the electronic states", "method": {"name": "r²SCAN, with Löwdin's projections of the states", "program": "our DFT code", "known_error": "In our tests on 61 crystals, our DFT code and VASP agreed within 0.05 eV on a centre and 1 point on a share nine times in ten, but another choice of orbitals often changes a share by 10 to 60% of itself, and typically moves a centre by 0.1 eV, or by 0.3 for an early metal's d and 0.7 for a metal's p."}, "notes": ["Our DFT code projects the states on free atoms' orbitals, made orthogonal by Löwdin's method, and our own script averages over energy, so counts and shares are approximate.", "A shell's centre is the mean energy of the middle 80% of its filled states, over all its element's atoms, and its marks are the means around their 10% and 90% points. Its count includes its share of the bonds, so a formally empty shell has one too.", "Energies are from the Fermi level, and states are counted down to −12 eV, or −17 for Sc 3d, Sn 5s and Sn 5p. A shell may have gaps between its marks, so its centre is a mean and needn't be a level. Weight in a distant band can pull a mark far out, and the centre too.", "Densities of states are of both spins, and are converged to about 5%, except beside narrow peaks and in dips. Those at the Fermi level are averaged over about 0.1 eV, so beside a steep edge they take in its tail.", "The rest of the states lies in shells that aren't named, such as most elements' outer s, or in no orbital, as between the atoms. Most metals' empty p shells aren't projected on, so their neighbours' counts and shares take in part of that weight.", "The d shell of Sc is wide enough to take in part of the neighbours' states, so its weight in the filled states and at the Fermi level can be too high.", "These states are calculated without spin–orbit coupling, which would split Au 5d and Sn 5p."], "values": {"filled_shells": {"Sc 3d": {"electrons_per_atom": 2.1, "centre_eV": -1.95, "lower_mark_eV": -5.7, "upper_mark_eV": -0.3}, "Au 5d": {"electrons_per_atom": 9.7, "centre_eV": -4.93, "lower_mark_eV": -5.5, "upper_mark_eV": -3.8}, "Sn 5s": {"electrons_per_atom": 1.6, "centre_eV": -7.71, "lower_mark_eV": -9.3, "upper_mark_eV": -3.1}, "Sn 5p": {"electrons_per_atom": 3.5, "centre_eV": -2.95, "lower_mark_eV": -5.9, "upper_mark_eV": -0.7}}, "states_at_the_fermi_level_per_eV_per_atom": 0.38, "mean_states_per_eV_per_atom_in_ranges_from_the_fermi_level": {"−1.5 to 0 eV": 0.48, "−0.3 to 0 eV": 0.38, "0 to 0.3 eV": 0.41, "0 to 1.5 eV": 0.46}, "shares_at_the_fermi_level_percent": {"Sc 3d": 50, "Sn 5p": 17, "Au 5d": 7, "Sn 5s": 1, "the rest": 25}, "states_at_the_fermi_level_per_eV_per_atom_of_its_element": {"Sc 3d": 0.77, "Au 5d": 0.1, "Sn 5s": 0.016, "Sn 5p": 0.26}}, "structure": {"cell": {"a": 4.054, "b": 4.357, "c": 4.552}, "sites": [["Sc", "1a", 0, 0, 0], ["Mg", "1g", 0, 0.5, 0.5], ["Au", "1d", 0.5, 0, 0.5], ["Sn", "1f", 0.5, 0.5, 0]], "relaxed_in": "r²SCAN", "starting_structure": "a calculated one from the Alexandria database"}, "ground_state": {"method": "r²SCAN", "program": "our DFT code", "energy_above_hull_meV_per_atom": 100, "magnetic_order": "none"}, "notes_on_the_results": {"notes": ["Within 1.5 eV of the Fermi level the density of states, per eV and atom and averaged over about 0.1 eV, is highest (0.82) at the upper end of that range. Within 1.5 eV of the Fermi level it is lowest (0.34) at +0.50 eV."]}, "run_times": {"this_property": ["Our DFT code, r²SCAN single point with density of states (4 atoms, 576 k-points, 3,600-point k-mesh for the density of states): 33 s on 4 vCPUs (AMD EPYC)."]}}